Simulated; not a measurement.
{"formula": "RbFe(HPO3)2", "space_group": "P6_3mc", "property": "magnetic ground state among collinear orders", "method": {"name": "r²SCAN+U (U = 2.5 eV on Fe)", "program": "dft", "known_error": "On oxides and halides with a U in our tests, it told rightly whether a magnet has a net moment or is an antiferromagnet in 158 of 184, missed measured ordered moments by 0.3 μB on average, and gave an order to 10 of 11 that really have none. Its competing phases and elements may have used one too. Put on one zero, their energies agreed within 0.13 meV per atom in nine of ten, but about one magnetic run in fifty ended in another state."}, "notes": ["The moments are spins alone, and a site's is that within a sphere whose radius is about 0.4 of its atom's shortest bond.", "A label such as O1 counts that element's sites, in the structure's order.", "In our tests on oxides, the gap in r²SCAN with a U missed measured ones by 0.5 eV on average, and was about as often too wide as too narrow.", "The nearest spins form triangles, whose three spins can't all be opposed. So a non-collinear order, which this search leaves out, may be lower."], "caution": "Some of these results are doubtful; see the notes after them.", "values": {"magnetic_order": "antiferromagnetic", "kind_of_order_is_decided_in_this_method": true, "net_moment_μB_per_formula_unit": 0.0, "site_moments_μB": {"Fe": [4.1, -4.1], "O1": [0.07, -0.07], "O2": [0.06, -0.06]}, "list_of_orders": [{"order": "the ground state's order (spins opposed in 2/3 of the Fe–Fe pairs at 5.36 Å and 1/3 at 7.08 Å)", "energy_meV_per_magnetic_atom": -9.3}, {"order": "spins opposed in 2/3 of the Fe–Fe pairs at 5.36 Å and half at 7.08 Å", "energy_meV_per_magnetic_atom": -9.3}, {"order": "spins opposed in 2/3 of the Fe–Fe pairs at 5.36 Å and 2/3 at 7.08 Å", "energy_meV_per_magnetic_atom": -9.3}, {"order": "parallel spins", "energy_meV_per_magnetic_atom": 0}]}, "structure": {"cell": {"a": 5.357, "c": 12.729}, "sites": [["Rb", "2b", "1/3", "2/3", 0], ["Fe", "2b", "1/3", "2/3", 0.2948], ["H", "2a", 0, 0, 0.24], ["H", "2b", "1/3", "2/3", 0.5602], ["P", "2a", 0, 0, 0.3492], ["P", "2b", "1/3", "2/3", 0.6705], ["O", "6c", 0.1569, 0.8431, 0.3875], ["O", "6c", 0.4917, 0.5083, 0.7016]], "relaxed_in": "r²SCAN+U (U = 2.5 eV on Fe)", "starting_structure": "a calculated one from the Materials Cloud three-dimensional crystals database, as copied in the data set Massive Atomic Diversity"}, "ground_state": {"method": "r²SCAN+U", "program": "dft", "energy_above_hull_meV_per_atom": 26}, "notes_on_the_results": {"notes": ["By their coarse meshes of k-points, the list's energies can be several meV off.", "Spins are opposed in 2/3 of the Fe–Fe pairs at 5.36 Å and in 1/3 at 7.08 Å. The spins form (100) layers 1.6 to 3.1 Å apart, two up and two down.", "This is the lowest state found from seven collinear starts. The list's distances and energies, per Fe, are from rougher runs with fewer k-points, on the structure relaxed from parallel spins. With the full k-points, and relaxed only where that promised a gain, this state lies 9.3 meV per Fe below parallel spins. Relaxing this order promised next to no gain, so its structure is the one to which the parallel start relaxed. The list leaves out further states, from 0.0 up."]}}